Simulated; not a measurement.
{"formula": "YNiSi", "space_group": "I4_1md", "property": "electric field gradients and quadrupole couplings", "method": {"name": "r²SCAN", "program": "our DFT code", "known_error": "In our tests on 74 crystals, 83 quadrupole couplings of various elements lay typically 10% from the measured ones, and within 25% four times in five, though small ones can be far off."}, "notes": ["The gradients are for atoms at rest. Vzz is the tensor's principal value of largest size. A coupling is the size of eQVzz/h, for the isotope's tabulated quadrupole moment Q (Stone, IAEA, INDC(NDS)-0833, 2021).", "The gradient at Ni is less sure than the known error says. In our repeats of gradients over 0.3 × 10²¹ V/m² that passed our other checks, our DFT code's and VASP's sizes differed by over a quarter at 17 of 48 sites of Ni and 12 of 44 of Ir, against 4% of all others."], "caution": "Some of these results are doubtful; see the notes after them.", "values": {"sites": {"Y": {"Vzz_1e21_V_per_m2": -0.59, "asymmetry": 0.68}, "Ni": {"Vzz_1e21_V_per_m2": 3.83, "asymmetry": 0.56, "Vzz_axis": "at right angles to c", "isotope": "61Ni", "quadrupole_coupling_size_MHz": 15.0, "highest_NQR_line_MHz": 7.88}, "Si": {"Vzz_1e21_V_per_m2": 2.37, "asymmetry": 0.46}}}, "structure": {"cell": {"a": 3.997, "c": 13.545}, "sites": [["Y", "4a", 0, 0, 0], ["Ni", "4a", 0, 0, 0.4127], ["Si", "4a", 0, 0, 0.5816]], "relaxed_in": "r²SCAN", "starting_structure": "a calculated one from the Alexandria database"}, "ground_state": {"method": "r²SCAN", "program": "our DFT code", "energy_above_hull_meV_per_atom": 0, "magnetic_order": "none"}, "notes_on_the_results": {"notes": ["By Löwdin's projections, Ni's d orbitals hold 8.88 electrons, and dxy + dx²−y² − (dxz + dyz)/2 − dz² is −0.13, with z along the axis of Vzz. These counts move charge from anions to cations, so they compare only between sites with like neighbours, and to about 0.03 electron. A positive imbalance makes Vzz more positive, but uneven p orbitals, which aren't counted, often outweigh it.", "At Y and Si, a coarser mesh of k-points may change the gradient by up to a quarter, or by 0.04 × 10²¹ V/m² where it is small."]}, "run_times": {"this_property": ["Our DFT code, r²SCAN single point with electric field gradients (6 atoms, 3,888 k-points): 21 s on 16 vCPUs (AMD EPYC).", "Our DFT code, r²SCAN single point with electric field gradients (6 atoms, 1,728 k-points): 24 s on 4 vCPUs (AMD EPYC).", "Our DFT code, r²SCAN single point (6 atoms, 800 k-points): 18 s on 4 vCPUs (AMD EPYC).", "Together these used 8.4 vCPU-minutes."]}}